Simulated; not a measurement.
{"property": "how strain changes a hop's barrier", "host": "rock-salt MgO", "formula": "MgO", "defect": "an interstitial Ag", "symbol": "Ag_i", "method": "Plane-wave PAW DFT, in a supercell of 160 sites with one k-point away from Γ, Gaussian smearing of 0.01 eV and no symmetry, at 0 K and without vibrations, dispersion or spin–orbit coupling. The starts are the lowest form and the highest saddle of the lowest path for long-range travel that a search with elastic bands had found in r²SCAN, without strain and with an older build. r²SCAN relaxed the atoms to 0.005 eV/Å without strain, and to 0.01 at each strain of the series. The saddle, to twice those forces, came from a minimum-mode search that tested its curvature and order once but not its ends, and was mostly followed by relaxations across that mode and our own Newton steps along it. HSE06 and PBEsol each moved the atoms again, without strain. Each method has its own lattice and elastic constants, and its cutoff's middle is 570 eV in r²SCAN, 510 eV in HSE06 and 510 eV in PBEsol. Each relaxed cell was searched for lower electronic states. A strained one starts from the unstrained structure and magnetic order, so another form may come lower under strain. Dipoles come from the stress less the perfect supercell's, averaged over the defect's own symmetry. Charged formation energies have Kumagai and Oba's correction, with r²SCAN's static permittivity and its slope in the strain. Their dipoles take the band edge's own slope, in place of the program's estimated offset. A barrier is a plain difference of energies.", "known_error": "This kind missed its check against measurements. The main methods missed five measured migration volumes, all small, by 93% of their mean size on average. Only one was in a host with a gap, germanium, where r²SCAN has the right sign but over twice the size. No saddle's anisotropy was checked. A migration volume can depend on the supercell's size, mostly in oxides and Ge. In r²SCAN a larger supercell changed 13 of 77 migration volumes by over 10% and 0.5 Å³, with a median of 19% among those. Ten of them were among the 32 in oxides, and two among the five in Ge.", "definitions": "Strain and stress are positive in tension. The conventional cell's a lies along x and its b in the plane of x and y, and tensors are listed as xx, yy, zz, yz, xz and xy. The elastic dipole is minus the formation energy's slope in the strain, with the atoms' chemical potentials fixed. The relaxation volume is that energy's slope in the pressure, where 1 Å³ is 6.24 meV/GPa. It's the crystal's change of volume at a fixed number of sites. An atom's listed neighbours are only its nearest, and may leave out bonds that are over about a tenth longer. A charged defect's values depend on where its electrons go, and have the Fermi level tied to the valence band's top unless they name the conduction band. Where a strain splits either edge, dipoles and slopes take its mean. The barrier is the saddle's energy over the lowest form's, which needn't lie beside it, and leaves out the defect's formation. The migration dipole is the saddle's less the mean over the lowest form's orientations, and a positive migration volume means that pressure raises the barrier. Under biaxial strain the crystal is a film on the named plane with a free face, and under uniaxial stress a bar along the named direction with free sides, both by linear elasticity. Slopes are for the printed orientation under each equivalent plane or direction. The series takes at each sign the one that lowers the energy most, as if the defect could turn, and does so for the form and the saddle separately, so it gives the easiest copy of this hop, which needn't be enough for long-range travel. The barrier's slopes hold only while a strain splits the lowest form's orientations by less than kT.", "notes": ["Another saddle on the path lay within 0.15 eV of this one, and could become the highest under strain.", "Another form lay within 0.15 eV of the lowest, and could fall below it under strain.", "This charge needn't be the stable one at a given Fermi level."], "host_crystal": {"space_group": "Fm-3m", "a_b_c_Å": {"r²SCAN": [4.204, 4.204, 4.204], "HSE06": [4.202, 4.202, 4.202], "PBEsol": [4.215, 4.215, 4.215]}, "volume_per_atom_Å3": {"r²SCAN": 9.29, "HSE06": 9.27, "PBEsol": 9.36}, "bulk_modulus_GPa": {"r²SCAN": 167, "HSE06": 167, "PBEsol": 157}, "elastic_constants_in_r²SCAN_GPa": {"C11": 310, "C12": 95, "C44": 157}, "band_gap_eV": {"r²SCAN": 5.69, "HSE06": 6.55, "PBEsol": 4.62}, "gap_under_pressure_meV_per_GPa": {"r²SCAN": 61.2, "HSE06": 64.5, "PBEsol": 61.0}}, "lowest_form": {"charge": 1, "net_spin_μB": 0, "structure_in_r²SCAN": {"point_group_within_0.1_Å": "mm2", "in_words": "One Ag lies between the sites, with 2 O at 1.99 Å, 2 Mg at 2.21 Å, 2 O at 2.27 to 2.28 Å and 2 Mg at 2.42 Å. One Mg has 3 O at 1.87 to 1.95 Å, 1 Ag at 2.21 Å and 3 Mg at 2.56 to 2.66 Å, and lies 0.65 Å from a site of Mg, which in the perfect crystal has 6 neighbours at a mean 2.10 Å. The host's other largest moves are Mg by 0.63 Å, O by 0.43 Å and O by 0.42 Å.", "nearest_atoms_Å": ["Mg 0.37 -0.74 -0.73", "Ag -0.37 0.74 0.73", "O 0.15 -0.34 -2.54", "O 0.15 -2.55 -0.34", "O 2.24 -0.34 -0.34", "O 0.20 2.10 -0.60", "O 0.20 -0.61 2.09", "Mg 0.36 2.22 2.21", "O -2.01 -0.38 -0.38", "O -2.00 1.87 1.86", "Mg -2.10 1.95 -0.46", "Mg -2.10 -0.46 1.94", "Mg 0.12 -2.54 -2.54", "Mg 2.31 -2.50 -0.29", "Mg 2.31 -0.29 -2.50"]}, "Bader_charges_and_volumes_in_r²SCAN": "Ag +0.24 e and 14.4 Å³; Mg +1.70 e and 4.4 Å³; the perfect host's Mg +1.74 e and 4.4 Å³; the perfect host's O -1.74 e and 14.1 Å³", "elastic_dipole_eV": {"r²SCAN": [23.0, 38.6, 38.6, 0.3, 0.0, 0.0], "HSE06": [25.8, 37.1, 37.1, 0.0, 0.0, 0.0], "PBEsol": [22.0, 36.5, 36.5, 0.8, 0.0, 0.0]}, "relaxation_volume_Å3": {"r²SCAN": 32.1, "HSE06": 32.0, "PBEsol": 32.2}, "relaxation_volume_with_the_Fermi_level_at_the_conduction_band_Å3": {"r²SCAN": 41.9, "HSE06": 42.3, "PBEsol": 42.0}}, "saddle": {"charge": 1, "net_spin_μB": 0, "structure_in_r²SCAN": {"point_group_within_0.1_Å": "mmm", "in_words": "One Ag lies between the sites, with 2 O at 1.95 Å, 2 Mg at 2.18 Å and 4 Mg at 2.64 Å. The host's other largest moves are Mg by 0.69 Å, Mg by 0.69 Å, O by 0.46 Å and O by 0.46 Å.", "nearest_atoms_Å": ["Ag 0.00 0.00 0.00", "O -1.38 0.00 1.37", "O 1.38 0.00 -1.37", "Mg -1.54 0.00 -1.54", "Mg 1.54 0.00 1.54", "Mg 1.13 2.11 -1.12", "Mg -1.13 -2.11 1.12", "Mg -1.13 2.11 1.12", "Mg 1.13 -2.11 -1.12"]}, "Bader_charges_and_volumes_in_r²SCAN": "Ag +0.26 e and 14.2 Å³", "elastic_dipole_eV": {"r²SCAN": [42.4, 15.3, 42.4, 0.0, 2.3, 0.0], "HSE06": [42.1, 15.2, 42.1, 0.0, 2.2, 0.0], "PBEsol": [40.1, 14.8, 40.1, 0.0, 2.9, 0.0]}, "relaxation_volume_Å3": {"r²SCAN": 32.1, "HSE06": 31.8, "PBEsol": 32.2}, "relaxation_volume_with_the_Fermi_level_at_the_conduction_band_Å3": {"r²SCAN": 41.9, "HSE06": 42.2, "PBEsol": 42.0}}, "hop": {"largest_moves_between_its_ends": "Ag by (0.0, 1.0, 0.0) Å", "barrier_eV": {"r²SCAN": 0.09, "HSE06": 0.11, "PBEsol": 0.09}, "migration_dipole_eV": {"r²SCAN": [9.1, -18.1, 9.1, 0.0, 2.3, 0.0], "HSE06": [8.8, -18.2, 8.8, 0.0, 2.2, 0.0], "PBEsol": [8.5, -16.8, 8.5, 0.0, 2.9, 0.0]}, "migration_volume_Å3": {"r²SCAN": 0.0, "HSE06": -0.2, "PBEsol": 0.0}, "slopes_of_the_barrier": {"meV_per_%_of_biaxial_strain": {"(0 0 1), (1 0 0)": {"r²SCAN": 146, "HSE06": 150, "PBEsol": 136}, "(0 1 0)": {"r²SCAN": -292, "HSE06": -291, "PBEsol": -274}}, "meV_per_%_of_strain_under_uniaxial_stress": {"[1 1 0], [1 -1 0], [0 1 1], [0 1 -1]": {"r²SCAN": 69, "HSE06": 71, "PBEsol": 64}, "[1 0 -1]": {"r²SCAN": -114, "HSE06": -116, "PBEsol": -98}, "[1 0 1]": {"r²SCAN": -163, "HSE06": -162, "PBEsol": -160}}}, "classical_rates_with_an_assumed_prefactor_of_1e13_per_s": {"at_400_°C": "A method's barrier is under 3 kT, so such a rate doesn't apply."}}, "agreement_of_the_methods": "Each of the defect's volumes and slopes has 3 methods. Of the 9 that aren't close to zero, they agree on every sign, and their range is a median 2% of the largest size.", "series_in_r²SCAN": {"hydrostatic_pressure": {"volume_change_%": [-1.5, 0.0, 1.5], "pressure_GPa": [2.58, 0.0, -2.42], "lowest_form": {"mean_distance_from_Ag_to_its_2_nearest_O_Å": [1.979, 1.99, 2.003]}, "saddle": {"mean_distance_from_Ag_to_its_2_nearest_O_Å": [1.942, 1.95, 1.957]}, "barrier_eV": [0.087, 0.087, 0.087]}, "biaxial_strain_on_(0 0 1)_unless_another_is_named": {"strain_%": [-2.0, -1.0, 0.0, 1.0, 2.0], "stress_GPa": [-7.88, -3.7, 0.0, 3.26, 6.12], "volume_change_per_unit_strain": 1.39, "lowest_form": {"plane": ["(0 0 1)", "(0 0 1)", null, "(1 0 0)", "(1 0 0)"], "mean_distance_from_Ag_to_its_2_nearest_O_Å": [1.979, 1.974, 1.99, 1.986, 1.996]}, "saddle": {"plane": ["(0 0 1)", "(0 0 1)", null, "(0 1 0)", "(0 1 0)"], "mean_distance_from_Ag_to_its_2_nearest_O_Å": [1.948, 1.948, 1.95, 1.967, 1.983]}, "barrier_eV": [0.054, 0.052, 0.087, 0.013, null], "notes": ["Where the barrier is null for no other reason, the saddle's structure has come level with the lowest form or below it, so the hop has changed."]}, "uniaxial_stress_along_[1 1 0]_unless_another_is_named": {"strain_%": [-1.0, 0.0, 1.0], "stress_GPa": [-3.4, 0.0, 3.19], "volume_change_per_unit_strain": 0.66, "lowest_form": {"direction": ["[1 1 0]", null, "[0 1 1]"], "mean_distance_from_Ag_to_its_2_nearest_O_Å": [1.98, 1.99, 1.976]}, "saddle": {"direction": ["[1 1 0]", null, "[1 0 1]"], "mean_distance_from_Ag_to_its_2_nearest_O_Å": [1.949, 1.95, 1.953]}, "barrier_eV": [0.064, 0.087, 0.029]}}, "run_times": ["r²SCAN relaxation and search for lower states of the perfect supercell, in the DFT code (160 atoms): 104 s on 8 vCPUs (AMD EPYC).", "r²SCAN relaxation and search for lower states, in the DFT code (161 atoms): 271 s on 8 vCPUs (AMD EPYC).", "r²SCAN relaxations and searches for lower states under strain of the perfect supercell, in the DFT code, 7 runs (160 atoms): 140 to 324 s each on 8 vCPUs (AMD EPYC).", "r²SCAN relaxations and searches for lower states under strain, in the DFT code (161 atoms): 3,259 s on 8 vCPUs (Intel Xeon).", "r²SCAN saddle search and search for lower states, in the DFT code (161 atoms): 758 s on 8 vCPUs (AMD EPYC).", "r²SCAN saddle searches and searches for lower states under strain, in the DFT code (161 atoms): 3,746 s on 8 vCPUs (Intel Xeon).", "HSE06 relaxation and search for lower states of the perfect supercell, in the DFT code (160 atoms): 27 s on one H100.", "HSE06 relaxation and search for lower states, in the DFT code (161 atoms): 34 s on one H100.", "HSE06 saddle search and search for lower states, in the DFT code (161 atoms): 29 s on one H100.", "PBEsol relaxation and search for lower states of the perfect supercell, in the DFT code (160 atoms): 60 s on 8 vCPUs (AMD EPYC).", "PBEsol relaxation and search for lower states, in the DFT code (161 atoms): 116 s on 8 vCPUs (AMD EPYC).", "PBEsol saddle search and search for lower states, in the DFT code (161 atoms): 113 s on 8 vCPUs (AMD EPYC)."]}